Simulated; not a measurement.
{"formula": "BaSrZrS4", "space_group": "I4mm", "property": "large polarons", "method": {"name": "r²SCAN+rVV10, by Fröhlich's model and Feynman's solution of it, from the band masses, the Born charges and the vibrations at Γ, with the response to a field in r²SCAN", "program": "dft", "known_error": "In our tests on six simple semiconductors and halides, the electrons' coupling lay within 20% of the value that follows from measurements in five (listed by Devreese, arXiv:cond-mat/0004497) and was half of it in CuCl (whose measured phonon we took from memory), and holes, edges of d or f bands and compounds of Pb, Bi or Po weren't tested."}, "caution": "Some of these results are doubtful; see the notes after them.", "structure": {"cell": {"a": 4.936, "c": 15.425}, "sites": [["Ba", "2a", 0, 0, 0], ["Sr", "2a", 0, 0, 0.2826], ["Zr", "2a", 0, 0, 0.6416], ["S", "2a", 0, 0, 0.4734], ["S", "2a", 0, 0, 0.8065], ["S", "4b", 0, 0.5, 0.1445]], "relaxed_in": "r²SCAN+rVV10", "starting_structure": "a calculated one from the Alexandria database"}, "values": {"electron_frohlich_coupling": null, "electron_polaron_binding_meV": null, "electron_polaron_mass_m_e": null, "hole_frohlich_coupling": null, "hole_polaron_binding_meV": null, "hole_polaron_mass_m_e": null, "mean_longitudinal_polar_phonon_meV": null}, "ground_state": {"method": "r²SCAN+rVV10", "program": "dft", "energy_above_hull_meV_per_atom": 84, "magnetic_order": "none"}, "notes_on_the_results": {"notes": ["A vibration at Γ is imaginary, at 36i cm⁻¹, so the crystal would distort. That vibration's kinetic energy is 55% S and 43% Sr. The model can't be solved with that vibration. ε∞, which doesn't depend on the vibrations, is 6.47.", "The remaining notes are on the crystal's structure and ground state.", "At its size, the gap in r²SCAN+rVV10 is typically 20 to 40% too narrow, by our tests, and can be under half the real one."]}, "run_times": {"this_property": ["r²SCAN+rVV10 finite-difference Γ-point phonons with their ground state, 2 runs (7 atoms): 60 s (512 k-points) and 2.4 min (147 k-points) on 16 vCPUs.", "r²SCAN DFPT permittivity and Born charges with their ground state (7 atoms, 147 k-points, 1,176-point k-mesh for the density and further k-points of its own for the field's response): 23 s on 16 vCPUs (AMD EPYC).", "r²SCAN+rVV10 single point with band energies, 2 runs (7 atoms, 147 k-points): 9 s (bands at 42 k-points) and 10 s (bands at 49 k-points) on 4 vCPUs (AMD EPYC).", "Together these used 61 vCPU-minutes."]}}